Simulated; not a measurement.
{"formula": "TiWGe", "space_group": "Pnma", "property": "orbital make-up of the electronic states", "method": {"name": "r²SCAN, with Löwdin's projections of the states", "program": "our DFT code", "known_error": "In our tests on 61 crystals, our DFT code and VASP agreed within 0.05 eV on a centre and 1 point on a share nine times in ten, but another choice of orbitals often changes a share by 10 to 60% of itself, and typically moves a centre by 0.1 eV, or by 0.3 for an early metal's d and 0.7 for a metal's p."}, "notes": ["Our DFT code projects the states on free atoms' orbitals, made orthogonal by Löwdin's method, and our own script averages over energy, so counts and shares are approximate.", "A shell's centre is the mean energy of the middle 80% of its filled states, over all its element's atoms, and its marks are the means around their 10% and 90% points. Its count includes its share of the bonds, so a formally empty shell has one too.", "Energies are from the Fermi level, and states are counted down to −17 eV. A shell may have gaps between its marks, so its centre is a mean and needn't be a level. Weight in a distant band can pull a mark far out, and the centre too.", "Densities of states are of both spins, and are converged to about 5%, except beside narrow peaks and in dips. Those at the Fermi level are averaged over about 0.1 eV, so beside a steep edge they take in its tail.", "The rest of the states lies in shells that aren't named, such as most elements' outer s, or in no orbital, as between the atoms. Most metals' empty p shells aren't projected on, so their neighbours' counts and shares take in part of that weight.", "These states are calculated without spin–orbit coupling, which would split W 5d."], "values": {"filled_shells": {"Ti 3d": {"electrons_per_atom": 2.9, "centre_eV": -2.12, "lower_mark_eV": -5.2, "upper_mark_eV": -0.6}, "W 5d": {"electrons_per_atom": 5.1, "centre_eV": -3.0, "lower_mark_eV": -6.0, "upper_mark_eV": -1.2}, "Ge 4s": {"electrons_per_atom": 1.3, "centre_eV": -10.07, "lower_mark_eV": -11.2, "upper_mark_eV": -6.5}, "Ge 4p": {"electrons_per_atom": 3.1, "centre_eV": -4.1, "lower_mark_eV": -6.2, "upper_mark_eV": -1.9}}, "states_at_the_fermi_level_per_eV_per_atom": 0.43, "mean_states_per_eV_per_atom_in_ranges_from_the_fermi_level": {"−1.5 to 0 eV": 0.44, "−0.3 to 0 eV": 0.4, "0 to 0.3 eV": 0.49, "0 to 1.5 eV": 0.82}, "shares_at_the_fermi_level_percent": {"Ti 3d": 57, "W 5d": 33, "Ge 4p": 5, "Ge 4s": 1, "the rest": 4}, "states_at_the_fermi_level_per_eV_per_atom_of_its_element": {"Ti 3d": 0.73, "W 5d": 0.43, "Ge 4s": 0.007, "Ge 4p": 0.069}}, "structure": {"cell": {"a": 6.78, "b": 3.408, "c": 8.212}, "sites": [["Ti", "4c", 0.0525, 0.25, 0.1686], ["W", "4c", 0.1317, 0.25, 0.5628], ["Ge", "4c", 0.2412, 0.25, 0.8596]], "relaxed_in": "r²SCAN", "starting_structure": "a calculated one from the Alexandria database"}, "ground_state": {"method": "r²SCAN", "program": "our DFT code", "energy_above_hull_meV_per_atom": 61, "magnetic_order": "none"}, "notes_on_the_results": {"notes": ["Within 1.5 eV of the Fermi level the density of states, per eV and atom and averaged over about 0.1 eV, is highest (1.34) at the upper end of that range. Within 1.5 eV of the Fermi level it is lowest (0.20) at −0.45 eV."]}, "run_times": {"this_property": ["Our DFT code, r²SCAN single point with density of states (12 atoms, 300 k-points, 1,520-point k-mesh for the density of states): 55 s on 16 vCPUs (Intel Xeon)."]}}